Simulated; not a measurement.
{"series": "Ions by the loss of Me from SiMeₙ(NH2), in the gas", "what_changes": "the number of Me ligands, n", "about": "These values are gathered from the members' own records, and the series may have further members that aren't given here. A pair of members is compared in the methods that have both. The methods disagree on it if two put it in opposite orders, each by more than any stated margin, and it's otherwise too close to tell if one is within that margin. Signs are counted likewise. A percentage is null where the mean size is within the margin. Agreement between methods doesn't show that they're right.", "quantities": [{"quantity": "the threshold at 0 K of dissociative attachment, with the electron on what is lost, in eV", "methods_and_checks": ["A threshold is the least energy that an electron has to bring for the parts at rest, with no barrier or resonance calculated, and a negative one means that the step gives out energy. Single points in PySCF, in a triple-zeta basis with diffuse functions (quadruple zeta for CCSD(T)), on ωB97X-D3(BJ) structures, with a shared spin–orbit shift and, unless the value is vertical, zero-point energy. A member may never have been made. Each ion has the lowest form that any start reached. Other isomers weren't searched for, and may lie lower. Thresholds of attachment aren't checked against measurements."], "members": [{"member": "e⁻ + SiMe(NH2) → Si(NH2) + CH3⁻", "ωB97M-V": 3.12, "PBE0-D3(BJ)": 3.09, "r²SCAN-D4": 2.98, "B2GP-PLYP-D3(BJ)": 3.07, "CCSD(T)": 3.04}, {"member": "e⁻ + SiMe2(NH2) → SiMe(NH2) + CH3⁻", "ωB97M-V": 1.91, "PBE0-D3(BJ)": 2.28, "r²SCAN-D4": 2.3, "B2GP-PLYP-D3(BJ)": 2.12, "CCSD(T)": 1.98}, {"member": "e⁻ + SiMe3(NH2) → SiMe2(NH2) + CH3⁻", "ωB97M-V": 3.92, "PBE0-D3(BJ)": 3.81, "r²SCAN-D4": 3.69, "B2GP-PLYP-D3(BJ)": 3.84, "CCSD(T)": 3.84}], "agreement": {"margin": 0.05, "all methods": {"on_each_member's_sign": {"agree": 3, "disagree": 0}, "on_each_pair's_order": {"agree": 3, "disagree": 0}}, "PBE0-D3(BJ) against ωB97M-V": {"on_each_member's_sign": {"agree": 3, "disagree": 0}, "on_each_pair's_order": {"agree": 3, "disagree": 0}, "mean_difference": 0.0767, "mean_absolute_difference_as_percent_of_the_mean_size": 5.7, "mean_absolute_difference_in_changes_between_members_as_percent_of_their_mean_size": 23.9}, "r²SCAN-D4 against ωB97M-V": {"on_each_member's_sign": {"agree": 3, "disagree": 0}, "on_each_pair's_order": {"agree": 3, "disagree": 0}, "mean_difference": 0.00667, "mean_absolute_difference_as_percent_of_the_mean_size": 8.5, "mean_absolute_difference_in_changes_between_members_as_percent_of_their_mean_size": 30.8}, "B2GP-PLYP-D3(BJ) against ωB97M-V": {"on_each_member's_sign": {"agree": 3, "disagree": 0}, "on_each_pair's_order": {"agree": 3, "disagree": 0}, "mean_difference": 0.0267, "mean_absolute_difference_as_percent_of_the_mean_size": 3.8, "mean_absolute_difference_in_changes_between_members_as_percent_of_their_mean_size": 14.4}, "CCSD(T) against ωB97M-V": {"on_each_member's_sign": {"agree": 3, "disagree": 0}, "on_each_pair's_order": {"agree": 3, "disagree": 0}, "mean_difference": -0.03, "mean_absolute_difference_as_percent_of_the_mean_size": 2.6, "mean_absolute_difference_in_changes_between_members_as_percent_of_their_mean_size": 7.5}}}, {"quantity": "the threshold at 0 K of dissociative ionisation, in eV", "methods_and_checks": ["A threshold is the least energy that an electron has to bring for the parts at rest, with no barrier or resonance calculated, and a negative one means that the step gives out energy. Single points in PySCF, in a triple-zeta basis with diffuse functions (quadruple zeta for CCSD(T)), on ωB97X-D3(BJ) structures, with a shared spin–orbit shift and, unless the value is vertical, zero-point energy. A member may never have been made. Each ion has the lowest form that any start reached. Other isomers weren't searched for, and may lie lower. The check that follows covers only the members that are marked as within it. On 16 measured thresholds of dissociative ionisation (of halomethanes, three hydrides and three carbonyls), ωB97M-V is off by a mean of 0.25 eV (2.1%), which passes the limit of 3% that was set beforehand, as do its trends."], "members": [{"member": "e⁻ + SiMe(NH2) → Si(NH2)⁺ + CH3 + 2 e⁻", "ωB97M-V": 9.81, "PBE0-D3(BJ)": 9.98, "r²SCAN-D4": 9.88, "B2GP-PLYP-D3(BJ)": 9.81, "CCSD(T)": 9.92}, {"member": "e⁻ + SiMe2(NH2) → SiMe(NH2)⁺ + CH3 + 2 e⁻", "ωB97M-V": 9.9, "PBE0-D3(BJ)": 9.96, "r²SCAN-D4": 9.82, "B2GP-PLYP-D3(BJ)": 9.87, "CCSD(T)": 10.0}, {"member": "e⁻ + SiMe3(NH2) → SiMe2(NH2)⁺ + CH3 + 2 e⁻", "ωB97M-V": 9.51, "PBE0-D3(BJ)": 9.47, "r²SCAN-D4": 9.34, "B2GP-PLYP-D3(BJ)": 9.43, "CCSD(T)": 9.6}], "agreement": {"margin": 0.05, "all methods": {"on_each_member's_sign": {"agree": 3, "disagree": 0}, "on_each_pair's_order": {"agree": 2, "disagree": 1}}, "PBE0-D3(BJ) against ωB97M-V": {"on_each_member's_sign": {"agree": 3, "disagree": 0}, "on_each_pair's_order": {"agree": 2, "disagree": 0, "too_close_to_tell": 1}, "mean_difference": 0.0633, "mean_absolute_difference_as_percent_of_the_mean_size": 0.9, "mean_absolute_difference_in_changes_between_members_as_percent_of_their_mean_size": 53.8}, "r²SCAN-D4 against ωB97M-V": {"on_each_member's_sign": {"agree": 3, "disagree": 0}, "on_each_pair's_order": {"agree": 2, "disagree": 1}, "mean_difference": -0.06, "mean_absolute_difference_as_percent_of_the_mean_size": 1.1, "mean_absolute_difference_in_changes_between_members_as_percent_of_their_mean_size": 61.5}, "B2GP-PLYP-D3(BJ) against ωB97M-V": {"on_each_member's_sign": {"agree": 3, "disagree": 0}, "on_each_pair's_order": {"agree": 3, "disagree": 0}, "mean_difference": -0.0367, "mean_absolute_difference_as_percent_of_the_mean_size": 0.4, "mean_absolute_difference_in_changes_between_members_as_percent_of_their_mean_size": 20.5}, "CCSD(T) against ωB97M-V": {"on_each_member's_sign": {"agree": 3, "disagree": 0}, "on_each_pair's_order": {"agree": 3, "disagree": 0}, "mean_difference": 0.1, "mean_absolute_difference_as_percent_of_the_mean_size": 1.0, "mean_absolute_difference_in_changes_between_members_as_percent_of_their_mean_size": 5.1}}}, {"quantity": "the threshold at 0 K of dissociative attachment, with the electron on what remains, in eV", "methods_and_checks": ["A threshold is the least energy that an electron has to bring for the parts at rest, with no barrier or resonance calculated, and a negative one means that the step gives out energy. Single points in PySCF, in a triple-zeta basis with diffuse functions (quadruple zeta for CCSD(T)), on ωB97X-D3(BJ) structures, with a shared spin–orbit shift and, unless the value is vertical, zero-point energy. A member may never have been made. Each ion has the lowest form that any start reached. Other isomers weren't searched for, and may lie lower. Thresholds of attachment aren't checked against measurements."], "members": [{"member": "e⁻ + SiMe(NH2) → Si(NH2)⁻ + CH3", "note": "The singlet of Si(NH2)⁻ lies too close to its triplet to be sure of its spin.", "ωB97M-V": 3.25, "PBE0-D3(BJ)": 2.91, "r²SCAN-D4": 2.69, "B2GP-PLYP-D3(BJ)": 3.07, "CCSD(T)": 3.06}, {"member": "e⁻ + SiMe3(NH2) → SiMe2(NH2)⁻ + CH3", "ωB97M-V": 3.14, "PBE0-D3(BJ)": 3.11, "r²SCAN-D4": 2.99, "B2GP-PLYP-D3(BJ)": 3.12, "CCSD(T)": 3.07}], "agreement": {"margin": 0.05, "all methods": {"on_each_member's_sign": {"agree": 2, "disagree": 0}, "on_each_pair's_order": {"agree": 0, "disagree": 1}}, "PBE0-D3(BJ) against ωB97M-V": {"on_each_member's_sign": {"agree": 2, "disagree": 0}, "on_each_pair's_order": {"agree": 0, "disagree": 1}, "mean_difference": -0.185, "mean_absolute_difference_as_percent_of_the_mean_size": 5.8, "mean_absolute_difference_in_changes_between_members_as_percent_of_their_mean_size": 281.8}, "r²SCAN-D4 against ωB97M-V": {"on_each_member's_sign": {"agree": 2, "disagree": 0}, "on_each_pair's_order": {"agree": 0, "disagree": 1}, "mean_difference": -0.355, "mean_absolute_difference_as_percent_of_the_mean_size": 11.1, "mean_absolute_difference_in_changes_between_members_as_percent_of_their_mean_size": 372.7}, "B2GP-PLYP-D3(BJ) against ωB97M-V": {"on_each_member's_sign": {"agree": 2, "disagree": 0}, "on_each_pair's_order": {"agree": 0, "disagree": 0, "too_close_to_tell": 1}, "mean_difference": -0.1, "mean_absolute_difference_as_percent_of_the_mean_size": 3.1, "mean_absolute_difference_in_changes_between_members_as_percent_of_their_mean_size": 145.5}, "CCSD(T) against ωB97M-V": {"on_each_member's_sign": {"agree": 2, "disagree": 0}, "on_each_pair's_order": {"agree": 0, "disagree": 0, "too_close_to_tell": 1}, "mean_difference": -0.13, "mean_absolute_difference_as_percent_of_the_mean_size": 4.1, "mean_absolute_difference_in_changes_between_members_as_percent_of_their_mean_size": 109.1}}}]}